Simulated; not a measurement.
{"formula": "Rb3Ca2PbF9", "space_group": "P-3m1", "property": "refractive index and optical absorption", "method": {"name": "r²SCAN by independent particles, moved to HSE06's gap, without excitons, local fields, phonons or spin–orbit coupling", "program": "dft", "known_error": "In our tests on 54 crystals with direct gaps over 1.2 eV, it missed the refractive index measured below the gap by 3% on average, while Abbe numbers were about a quarter too high, and absorption near the edge was often only half the measured."}, "notes": ["The onsets share the error of HSE06's gap. In our tests on ten halides of Tl or Pb, HSE06 without spin–orbit coupling missed the measured gap by 0.3 eV on average, either way.", "In our tests on five halides of Tl or Pb, HSE06's gap with the coupling was 0.4 to 1.0 eV narrower than the measured one.", "The remaining notes are on the crystal's structure and ground state.", "Without spin–orbit coupling, the gap in r²SCAN of a halide of Tl or Pb is typically about 10% too narrow.", "With spin–orbit coupling a gap in r²SCAN is usually too narrow, so it needn't be nearer the real one than the gap without."], "caution": "Some of these results are doubtful; see the notes after them.", "values": {"refractive_index_at_long_wavelengths": 1.51, "electronic_permittivity": 2.27, "refractive_index_at_589_nm": 1.52, "birefringence_at_long_wavelengths": 0.0, "birefringence_at_589_nm": 0.0, "abbe_number": 55, "onset_of_direct_absorption_at_1_per_μm_eV": 6.5, "onset_above_band_gap_eV": 0.09, "onset_of_direct_absorption_at_10_per_μm_eV": 6.55, "direct_absorption_at_589_nm_per_μm": 0, "efficiency_of_an_ideal_solar_cell_0.5_μm_thick_by_direct_absorption_percent": 0.0}, "structure": {"cell": {"a": 6.437, "c": 7.945}, "sites": [["Rb", "1a", 0, 0, 0], ["Rb", "2d", "1/3", "2/3", 0.3292], ["Ca", "2d", "1/3", "2/3", 0.8446], ["Pb", "1b", 0, 0, 0.5], ["F", "3e", 0.5, 0, 0], ["F", "6i", 0.1728, 0.8272, 0.6798]], "relaxed_in": "r²SCAN", "starting_structure": "a calculated one from the Alexandria database"}, "ground_state": {"method": "r²SCAN", "program": "dft", "energy_above_hull_meV_per_atom": 28, "magnetic_order": "none"}, "notes_on_the_results": {"notes": ["Every transition is moved up by 0.83 eV, which makes the least direct gap 6.48 eV, as in HSE06. The band gap in HSE06 is 6.40 eV, and without phonons nothing is absorbed between the two.", "The transition across r²SCAN's least direct gap, at A, is allowed: its Kane energy 2|p|²/m is 1.63 eV, as a mean over polarisations (0.00 across c and 4.9 along c).", "The polarisations' onsets lie close together: their spread, from where one reaches 1 per μm to where all do, is 0.04 eV.", "Up to 13 eV, the mean ε₂, smoothed by 0.1 eV, has 5 peaks, of which the lowest in energy and the most prominent are 1.9 at 6.7 eV, 2.8 at 7.2 eV, 1.9 at 9.7 eV and 2.7 at 11.6 eV.", "Spin–orbit coupling, which is left out, narrows the least direct gap by 0.52 eV, and may move the onsets by as much."]}, "run_times": {"this_property": ["HSE06 single point with band energies (15 atoms, 18 k-points, bands at 5 k-points): 30 s on 16 vCPUs (Intel Xeon).", "r²SCAN single point with independent-particle optics (15 atoms, 72 k-points, 132 bands, k·p interpolation between the k-points): 77 s on 4 vCPUs (Intel Xeon).", "r²SCAN single point with independent-particle optics (15 atoms, 72 k-points, 1 k-point for the optics, 47 empty bands): 29 s on 4 vCPUs (Intel Xeon).", "Together these used 15 vCPU-minutes."]}}